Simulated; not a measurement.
{"material": "amorphous Y₂O₃", "defect": "interstitial Al", "method": "These results are calculated by density functional theory, in the hybrid HSE06 unless a key names another functional. The film is modelled by 6 periodic cells, with no surface, which were chosen from 12 for a low energy and a wide gap. First the learned potential PET-MAD-S 1.6 quenched them from the melt at about 600 K/ps, with springs to keep hot anions from pairing. r²SCAN then aged each by keeping whichever of over 100 local disturbances lowered it, and r²SCAN+rVV10 relaxed it to zero stress. Plain r²SCAN then relaxed its atoms once more. Each site is a random hollow of a cell. The film only relaxes about the defect, and isn't melted or annealed with it, so an impurity that was there during growth may be bonded otherwise. The search can move the defect by a bond or more, and to another place at each charge. Our plane-wave PAW DFT code relaxed each charge at fixed volume and spin, first in r²SCAN (500 eV) from distorted starts and from the neighbouring charges' structures, and then in HSE06 (450 eV) from the best of those, at the k-point (¼, ¼, ¼), with Γ too for the band edges. Spin–orbit coupling and zero-point motion are left out. Charged cells have Kumagai and Oba's correction, and vertical levels that of Gake et al., both in our own code, with the film's dielectric constants from perturbation theory in r²SCAN, at Γ in one to three of its cells.", "known_error": "In our tests, mostly on vacancies, H and main-group guests in oxides and nitrides, a site's thermodynamic level in HSE06 moved by 0.05 eV in VASP at the same structures (root mean square), by 0.2 in a cell four times as large, and by 0.2 with 60% more starts, which moved a mean of six sites by 0.1. Most hardly moved, and a few by 1 eV or more. Those starts moved HSE06's vertical levels by 0.4 eV, and formation energies in both HSE06 and r²SCAN by 0.2, apart from two sites in Si₃N₄. Where we compared them, HSE06's gaps of such cells lay from about 1.5 eV under measured ones (SiO₂ and AlN) to about 1 over (Nb₂O₅), so whether a level near an edge is in a real film's gap isn't settled.", "check_against_measurements": "In HSE06, eleven vertical levels in amorphous oxides were 0.9 eV from measured absorption, photoemission and detrapping energies (root mean square), which misses our bar of 0.6, though an absorption also has the attraction that these leave out. The error in a change was 1.2 eV, against 2.1 for predicting none. HSE06's thermodynamic levels in two silicate glasses failed against redox potentials in melts: under 80% of pairs were in order, and changes were worse than predicting none. A melt compensates each charge and these cells don't, and the errors follow the defect's charge, by about 1 eV for each unit.", "definitions": "A level is the Fermi level at which two relaxed charges are equal in energy, whatever barrier lies between them. A vertical level keeps the atoms of its first charge, and has no attraction between electron and hole. Each method's edges are its own highest filled and lowest empty levels of the same cell with nothing added. They can be tail states, and they and the film's own traps can lie on the miscoordinated atoms that a fast quench leaves. U is the level at which a charge gains an electron less that at which it loses one. It is given only at sites where every carrier is on or beside the defect, and the spin on the Al changes in both steps with no bond between anions made or broken, so its mean needn't be the difference of the mean levels. A carrier counts as spread if under about half of it lies in a sphere of 15 atoms' volume. So small a cell can't hold a shallow, hydrogen-like state. A state with no unpaired electron is spin-restricted. Each method has its own state of each charge, which is the lowest that it found, except that one with a spread carrier has to be 0.7 eV lower to count, and one with a carrier trapped elsewhere 0.5 eV. Charges that weren't tried can be lower, as the film itself can trap further carriers. A bond is any contact within 0.45 Å of the covalent radii's sum that no third atom bridges at over 80°. Formation energies have the Fermi level at the method's own valence edge, and exchange atoms with fcc Al. They leave out what the glass itself gained, where undoing the defect shows a gain. If the Al held all the change, its formal valence would be the charge. An atom's spin or share is that in its Voronoi cell.", "charges_tried": ["+3", "+2", "+1"], "site": "6 of 6", "place_angstrom": [3.75, 3.16, 1.56], "the_host_cells_atoms_by_number_of_bonds_in_r2scan": {"O": {"3": 6, "4": 49, "5": 8}, "Y": {"5": 8, "6": 24, "7": 10}}, "structure_before_relaxing_made_from_the_r2scan_host": {"lattice_angstrom": [[11.605, -0.215, 0.183], [-0.215, 11.305, 0.391], [0.176, 0.379, 11.772]], "positions_angstrom": {"O1": [-0.41, 0.93, 12.12], "O2": [6.47, 3.55, 2.12], "O3": [4.42, 1.13, 8.62], "O4": [11.68, 0.71, 3.46], "O5": [8.88, 2.9, -0.3], "O6": [1.23, 11.81, 10.19], "O7": [3.0, 3.74, 3.3], "O8": [2.15, 9.4, 5.01], "O9": [9.16, 2.16, 5.66], "O10": [8.47, 10.74, 4.76], "O11": [7.64, 7.24, 1.96], "O12": [4.98, 7.55, 0.39], "O13": [8.04, 4.28, 8.83], "O14": [4.86, 3.92, 7.53], "O15": [8.66, 6.51, 5.47], "O16": [3.49, 5.86, 12.77], "O17": [0.85, 2.41, 6.83], "O18": [4.83, 4.09, 11.11], "O19": [11.3, 9.47, 8.98], "O20": [5.01, 6.1, 3.46], "O21": [5.11, 1.3, 1.24], "O22": [7.23, 9.46, 10.69], "O23": [4.6, -0.33, 10.94], "O24": [2.34, 4.78, 6.67], "O25": [6.36, 1.34, 4.34], "O26": [8.98, 1.95, 2.37], "O27": [11.36, -3.45, 5.2], "O28": [9.47, 0.13, 8.79], "O29": [1.27, 5.85, 9.19], "O30": [10.18, 9.02, 3.08], "O31": [7.47, 10.83, 1.96], "O32": [4.38, 6.94, 6.11], "O33": [2.37, 1.24, 0.44], "O34": [9.74, 6.92, 9.36], "O35": [5.02, 9.41, 8.68], "O36": [10.98, -0.19, 6.25], "O37": [11.0, 2.53, 9.35], "O38": [3.23, 0.76, 3.18], "O39": [2.44, 7.26, 3.02], "O40": [6.64, 6.77, 8.23], "O41": [6.85, 1.7, 10.5], "O42": [1.17, 6.44, 0.11], "O43": [11.4, 6.46, 3.01], "O44": [8.24, 9.14, 7.31], "O45": [4.02, 2.17, 5.59], "O46": [4.13, 6.34, 9.62], "O47": [10.5, 8.8, 11.59], "O48": [11.62, 3.65, 3.72], "O49": [10.12, 5.8, 12.34], "O50": [1.66, 9.56, 1.69], "O51": [8.98, 4.79, 3.36], "O52": [2.45, 3.23, 9.67], "O53": [2.2, -0.04, 7.03], "O54": [4.93, 9.97, 5.59], "O55": [4.92, 9.47, 2.63], "O56": [7.24, 1.13, 7.72], "O57": [1.97, 8.42, 8.15], "O58": [10.48, 4.89, 6.88], "O59": [6.31, 4.12, 5.04], "O60": [6.84, 8.33, 4.67], "O61": [0.95, 3.95, 12.55], "O62": [1.82, 8.77, -0.97], "O63": [6.85, 6.02, 11.0], "Y64": [6.01, 2.39, 6.48], "Y65": [12.11, 10.28, 11.99], "Y66": [0.63, 9.45, 6.77], "Y67": [9.24, 9.2, 9.6], "Y68": [9.89, -0.1, 2.38], "Y69": [11.25, 1.9, 5.21], "Y70": [2.97, 6.59, 7.81], "Y71": [7.95, 2.93, 3.99], "Y72": [4.27, 2.02, 10.8], "Y73": [4.12, 8.07, 4.18], "Y74": [10.21, 3.65, 1.7], "Y75": [6.04, 11.23, 9.72], "Y76": [6.54, 8.94, 1.12], "Y77": [1.57, 5.32, 2.31], "Y78": [12.02, 4.1, 8.07], "Y79": [7.13, 6.16, 3.88], "Y80": [2.92, 10.37, 9.27], "Y81": [4.12, 4.8, 5.22], "Y82": [8.73, 6.05, 7.61], "Y83": [3.48, 10.9, 1.71], "Y84": [4.79, 2.4, 3.14], "Y85": [0.05, 0.7, 8.11], "Y86": [0.46, 7.74, 9.99], "Y87": [3.21, 11.25, 5.59], "Y88": [0.73, 8.62, 3.51], "Y89": [3.0, 2.51, 7.56], "Y90": [2.8, 7.74, 0.74], "Y91": [7.24, 1.73, 0.84], "Y92": [6.44, 10.56, 4.01], "Y93": [8.85, 5.36, 10.76], "Y94": [1.61, 2.08, 2.36], "Y95": [0.57, 1.98, -0.86], "Y96": [9.12, 8.68, 5.16], "Y97": [5.59, 5.66, 12.82], "Y98": [9.82, 7.26, 1.63], "Y99": [5.84, 4.81, 9.26], "Y100": [2.65, 5.15, 10.88], "Y101": [10.55, 5.49, 4.78], "Y102": [6.04, 8.44, 6.84], "Y103": [8.75, 2.23, 9.43], "Y104": [8.59, 11.41, 6.92], "Y105": [5.78, 7.83, 10.08], "Al106": [3.75, 3.16, 1.56]}}, "gap_in_hse06_ev": 5.1, "gap_in_r2scan_ev": 4.08, "levels": [{"charges": "+3/+2", "above_valence_edge_in_hse06_ev": 4.36, "below_conduction_edge_in_hse06_ev": 0.74, "above_valence_edge_in_r2scan_ev": 3.49}, {"charges": "+2/+1", "above_valence_edge_in_hse06_ev": 3.21, "below_conduction_edge_in_hse06_ev": 1.9, "above_valence_edge_in_r2scan_ev": 2.5}, {"charges": "+3/+1", "above_valence_edge_in_hse06_ev": 3.79, "below_conduction_edge_in_hse06_ev": 1.32, "above_valence_edge_in_r2scan_ev": 2.99}], "vertical_levels": [{"from_charge": "+2", "to_charge": "+3", "above_valence_edge_in_hse06_ev": 2.57, "below_conduction_edge_in_hse06_ev": 2.54}, {"from_charge": "+1", "to_charge": "+2", "above_valence_edge_in_hse06_ev": 1.82, "below_conduction_edge_in_hse06_ev": 3.29}], "u_by_charge_in_hse06_ev": {"+2": -1.16}, "states_in_hse06": [{"charge": "+3", "unpaired_electrons": 0, "lowest_of_the_charges_tried_at_fermi_levels": "below 3.79 eV", "formation_energy_in_r2scan_ev": -7.94, "correction_included_in_hse06_ev": 1.05, "bonds_of_the_added_Al": "O at 1.73, O at 1.76, O at 1.76, O at 1.80 Å", "other_minima": [{"uncorrected_energy_over_this_in_hse06_ev": 0.16, "unpaired_electrons": 0}], "unpaired_electrons_tried_in_either_method": [0], "starts": {"HSE06": 2, "r²SCAN": 12}, "largest_force_ev_per_angstrom": 0.021, "relaxed_positions_of_atoms_that_moved_over_0.15_angstrom": {"O1": [-0.65, 0.86, 12.04], "O2": [6.37, 3.59, 1.52], "O3": [4.29, 1.02, 8.48], "O5": [9.06, 2.87, -0.3], "O7": [3.0, 3.86, 3.51], "O11": [7.47, 7.24, 1.93], "O14": [4.93, 3.9, 7.33], "O16": [4.02, 4.87, 12.7], "O18": [4.79, 3.48, 10.55], "O21": [4.92, 1.57, 1.13], "O23": [4.43, -0.37, 10.96], "O33": [2.07, 1.17, 0.49], "O39": [2.54, 7.29, 2.88], "O41": [7.25, 1.27, 10.63], "O42": [1.71, 6.27, 0.27], "O52": [2.14, 3.23, 9.56], "O59": [6.24, 4.04, 4.8], "O62": [1.68, 8.75, -1.01], "O63": [6.7, 5.88, 11.03], "Y72": [3.51, 1.66, 10.45], "Y74": [10.25, 3.82, 1.82], "Y76": [6.51, 9.1, 1.07], "Y79": [7.19, 6.23, 4.05], "Y80": [2.85, 10.2, 9.13], "Y83": [3.42, 11.04, 1.76], "Y84": [4.75, 2.49, 3.3], "Y89": [2.99, 2.59, 7.39], "Y90": [2.81, 8.03, 0.68], "Y91": [7.51, 1.62, 0.8], "Y95": [0.19, 2.07, -0.77], "Y97": [5.83, 6.18, 13.12], "Y99": [5.86, 4.76, 9.09], "Al106": [4.96, 3.2, 0.47]}}, {"charge": "+2", "unpaired_electrons": 1, "carriers": "on or beside the defect", "formation_energy_in_r2scan_ev": -4.45, "correction_included_in_hse06_ev": 0.5, "bonds_of_the_added_Al": "O at 1.78, O at 1.79, O at 1.80, O at 1.99 Å", "atoms_with_most_spin": [{"atom": "Al106", "spin": 0.32}, {"atom": "Y91", "spin": 0.15, "from_the_added_atom_angstrom": 2.9, "bonds": "O at 2.13, O at 2.29, O at 2.30, O at 2.32, O at 2.49, O at 2.61 Å"}], "other_minima": [{"uncorrected_energy_over_this_in_hse06_ev": 0.08, "unpaired_electrons": 1}], "unpaired_electrons_tried_in_either_method": [1], "starts": {"HSE06": 2, "r²SCAN": 16}, "largest_force_ev_per_angstrom": 0.014, "relaxed_positions_of_atoms_that_moved_over_0.15_angstrom": {"O1": [-0.69, 0.81, 12.03], "O2": [6.46, 3.55, 1.8], "O3": [4.25, 0.99, 8.5], "O5": [9.29, 2.82, -0.31], "O7": [3.0, 3.88, 3.51], "O11": [7.49, 7.26, 1.95], "O14": [4.94, 3.88, 7.36], "O16": [4.21, 4.74, 12.69], "O18": [4.59, 3.47, 10.47], "O19": [11.24, 9.37, 8.87], "O21": [5.01, 1.54, 1.03], "O23": [4.4, -0.4, 10.94], "O25": [6.37, 1.39, 4.19], "O26": [9.13, 2.03, 2.39], "O33": [2.01, 1.09, 0.5], "O37": [10.91, 2.43, 9.19], "O38": [3.28, 0.91, 3.14], "O41": [7.41, 1.05, 10.63], "O42": [1.85, 6.19, 0.36], "O46": [4.16, 6.18, 9.6], "O52": [2.01, 3.2, 9.57], "O53": [2.14, -0.14, 6.93], "O59": [6.26, 4.1, 4.85], "O62": [1.67, 8.69, -1.01], "O63": [6.71, 5.9, 11.06], "Y64": [6.06, 2.34, 6.34], "Y72": [3.4, 1.64, 10.44], "Y74": [10.29, 3.86, 1.84], "Y76": [6.53, 9.1, 1.06], "Y79": [7.19, 6.23, 4.07], "Y80": [2.83, 10.18, 9.12], "Y84": [4.77, 2.57, 3.15], "Y86": [0.33, 7.77, 9.86], "Y89": [3.0, 2.57, 7.38], "Y90": [2.83, 8.01, 0.69], "Y91": [7.6, 1.61, 0.74], "Y93": [8.75, 5.22, 10.83], "Y95": [0.02, 2.1, -0.77], "Y97": [5.84, 6.14, 13.14], "Y99": [5.87, 4.7, 9.13], "Y100": [2.74, 4.98, 10.84], "Y103": [8.73, 2.1, 9.31], "Al106": [5.22, 3.15, 0.29]}}, {"charge": "+1", "unpaired_electrons": 0, "carriers": "on or beside the defect", "lowest_of_the_charges_tried_at_fermi_levels": "above 3.79 eV", "formation_energy_in_r2scan_ev": -1.95, "correction_included_in_hse06_ev": 0.21, "bonds_of_the_added_Al": "O at 1.78, O at 1.82, O at 1.84, Y at 3.31 Å", "unpaired_electrons_tried_in_either_method": [0, 2], "starts": {"HSE06": 1, "r²SCAN": 35}, "largest_force_ev_per_angstrom": 0.042, "relaxed_positions_of_atoms_that_moved_over_0.15_angstrom": {"O1": [-0.74, 0.8, 11.94], "O2": [6.01, 3.47, 1.52], "O3": [4.37, 1.16, 8.45], "O4": [11.73, 0.78, 3.33], "O5": [9.21, 2.86, -0.24], "O6": [1.35, 11.82, 10.08], "O7": [3.04, 3.84, 3.46], "O9": [9.34, 2.17, 5.82], "O16": [3.83, 5.25, 12.66], "O18": [4.61, 3.62, 10.66], "O21": [5.74, 0.79, 2.16], "O23": [4.5, -0.18, 10.97], "O25": [6.55, 1.29, 4.75], "O31": [7.68, 10.66, 1.98], "O33": [1.84, 0.94, 0.4], "O34": [9.64, 6.92, 9.5], "O37": [10.91, 2.48, 9.22], "O41": [7.22, 1.37, 10.68], "O42": [1.47, 6.38, 0.19], "O49": [10.02, 5.85, 12.45], "O51": [8.9, 4.77, 3.53], "O52": [2.01, 3.29, 9.56], "O53": [2.12, -0.14, 6.95], "O59": [6.22, 3.98, 4.87], "Y64": [5.9, 2.25, 6.62], "Y65": [12.27, 10.48, 12.06], "Y71": [8.08, 2.83, 4.27], "Y72": [3.39, 1.73, 10.46], "Y74": [10.2, 3.78, 1.91], "Y79": [7.2, 6.21, 4.05], "Y80": [2.87, 10.24, 9.11], "Y83": [3.65, 11.1, 1.79], "Y84": [4.84, 2.34, 3.41], "Y89": [2.93, 2.64, 7.4], "Y90": [2.84, 7.95, 0.74], "Y91": [7.41, 1.55, 0.91], "Y94": [1.71, 2.12, 2.26], "Y95": [-0.02, 2.13, -0.75], "Y97": [5.82, 6.11, 13.08], "Al106": [4.41, 3.21, 0.68]}}]}